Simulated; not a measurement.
{"formula": "AlGeS", "space_group": "R-3m", "property": "one free layer's structure and bands, and the energy to peel it off the crystal", "method": {"name": "r²SCAN+rVV10, with HSE06 for the gap that is marked so", "program": "dft", "known_error": "In our tests its exfoliation energies lay within the wide scatter of measurements for three crystals and 35% under the one measurement for a fourth, the gaps of 11 monolayers were on average a fifth narrower than tunnelling spectra give on a substrate (which itself narrows them), and the ionisation energies of three dichalcogenides were within 0.15 eV of the usual values on a substrate, so that with the narrow gaps their affinities came out 0.4 to 0.6 eV too large, while wide-gap BN's ionisation energy was 1.5 eV too small. Those tests were all without HSE06."}, "notes": ["The layer's values leave out spin–orbit coupling.", "The shortest contact between the crystal's layers is S–S.", "The layer was relaxed with about 14 Å of vacuum between its images, keeping its symmetry, and wasn't tested for distortions or unstable vibrations. Its cell is converged to about 0.3% by its stress, with any steps made between relaxations in fixed cells.", "The space group and the ground state are the bulk crystal's, as are the sizes of the errors in the later notes, though their warnings about the method hold for the layer too."], "caution": "Some of these results are doubtful; see the notes after them.", "structure": {"free_layer": {"layer_group_in_its_standard_setting": "p-3m1", "cell": {"a": 3.748, "b": 3.748, "gamma": 120.0}, "columns": ["element", "x", "y", "height_Å"], "atoms": [["Al", 0.3333, 0.6667, -2.911], ["Al", 0.6667, 0.3333, 2.911], ["Ge", 0.3333, 0.6667, -0.476], ["Ge", 0.6667, 0.3333, 0.476], ["S", 0.0, 0.0, -3.85], ["S", 0.0, 0.0, 3.85]], "relaxed_in": "r²SCAN+rVV10"}, "bulk_crystal": {"cell": {"a": 3.754, "c": 32.632}, "sites": [["Al", "6c", 0, 0, 0.2442], ["Ge", "6c", 0, 0, 0.3188], ["S", "6c", 0, 0, 0.1177]], "relaxed_in": "r²SCAN+rVV10", "starting_structure": "a calculated one from the Alexandria database"}}, "values": {"exfoliation_energy_meV_per_Å2": 15.3, "exfoliation_energy_meV_per_atom": 31, "layer_band_gap_eV": 0.7, "layer_gap_is_direct": false, "layer_least_direct_gap_eV": 0.94, "layer_valence_top_at": "Γ", "layer_conduction_bottom_at": "M", "layer_band_gap_hse06_eV": 1.02, "layer_ionisation_energy_eV": 4.09, "layer_electron_affinity_eV": 3.38, "layer_magnetic_order": "none", "layer_thickness_between_outermost_nuclei_Å": 7.7, "layer_strain_when_freed_percent": -0.2, "layer_spacing_in_the_crystal_Å": 10.88, "shortest_contact_between_layers_Å": 3.86}, "ground_state": {"method": "r²SCAN+rVV10", "program": "dft", "energy_above_hull_meV_per_atom": 66, "magnetic_order": "none"}, "notes_on_the_results": {"notes": ["Where the edges lie is less sure than the gap, since other valleys may come close.", "In HSE06, by the DFT code, at the same positions and without spin–orbit coupling, the layer's gap is 1.02 eV, indirect by 0.14 eV. The crystal's gap in HSE06 is 0.89 eV.", "The remaining notes are on the crystal's structure and ground state.", "At its size, the gap in r²SCAN+rVV10 is typically 20 to 40% too narrow, by our tests, and can be under half the real one."]}, "run_times": {"this_property": ["r²SCAN+rVV10 single point, 7 runs (6 atoms): from 7 s (64 k-points, cell with vacuum) to 13 s (256 k-points) on 4 vCPUs (AMD EPYC), summing to 63 s.", "r²SCAN+rVV10 relaxation in a fixed cell, 3 runs (6 atoms, 64 k-points, cell with vacuum, 4 steps): 9 to 12 s each on 4 vCPUs (AMD EPYC), summing to 32 s.", "r²SCAN+rVV10 single point with band energies, 3 runs (6 atoms, 81 k-points, cell with vacuum): from 8 s (bands at 22 k-points) to 16 s (bands at 61 k-points) on 4 vCPUs (AMD EPYC), summing to 34 s.", "HSE06 single point with band energies, 2 runs (6 atoms, 98 k-points, bands at 1 k-point): 16 s and 17 s (cell with vacuum) on 16 vCPUs (AMD EPYC).", "Together these used 17 vCPU-minutes."]}}